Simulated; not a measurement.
{"formula": "K2SO4", "space_group": "Pnma", "property": "the elastic constants, and the bulk, shear and Young's moduli", "method": {"name": "small strains, starting from the crystal as relaxed in r²SCAN+D3", "program": "our DFT code", "run_in": "r²SCAN+D3", "as_run": ["Our DFT code strained the relaxed crystal, in r²SCAN+D3."], "in_general": "The cell is strained slightly along each independent direction, its atoms are relaxed, and the elastic constants are read from the stresses, in the ground state's own method and magnetic order. The moduli are Hill's means for a dense polycrystal at 0 K. They say how a perfect crystal gives at first, and nothing of when it yields or breaks. Our DFT code, VASP or ABINIT gives the forces and stresses, and our own scripts fit the constants to them. Outside our DFT code they also relax the atoms, and they correct VASP's stress for its cutoff."}, "notes": ["Our DFT code strained the relaxed crystal, in r²SCAN+D3."], "structure": {"cell": {"a": 7.405, "b": 5.688, "c": 9.954}, "sites": [["K", "4c", 0.0131, 0.25, 0.2008], ["K", "4c", 0.3302, 0.25, 0.909], ["S", "4c", 0.2663, 0.25, 0.5798], ["O", "4c", 0.2016, 0.25, 0.4383], ["O", "4c", 0.4656, 0.25, 0.5848], ["O", "8d", 0.1954, 0.0371, 0.648]], "relaxed_in": "r²SCAN+D3", "starting_structure": "a measured one from the Crystallography Open Database"}, "values": {"bulk_modulus_in_GPa": 38, "shear_modulus_in_GPa": 21, "Young's_modulus_in_GPa": 53}, "notes_on_the_results": {"notes": ["Elastic constants in GPa (atoms relaxed under strains of about 1%, x along a and y in the plane of a and b): C₁₁ = 70.5, C₁₂ = 25.4, C₁₃ = 23.8, C₂₂ = 62.1, C₂₃ = 21.1, C₃₃ = 67.0, C₄₄ = 16.4, C₅₅ = 23.2, C₆₆ = 22.5.", "A polycrystal, by Hill's mean: bulk modulus 37.7 GPa, shear modulus 20.9 GPa, Young's modulus 52.9 GPa, Poisson's ratio 0.27."]}, "run_times": {"this_calculation": ["Our DFT code, r²SCAN+D3 relaxation in a fixed cell for the elastic constants, 7 runs (28 atoms, 54 k-points): from 30 s (5 steps) to 49 s (6 steps) on 16 vCPUs, summing to 4.5 min."]}}